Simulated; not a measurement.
{"formula": "La6CuIn5", "space_group": "Cmmm", "property": "magnetic ground state among collinear orders", "method": {"name": "r²SCAN", "program": "dft", "known_error": "On metals with no moment on V to Ni or in an f shell in our tests, it told rightly whether a magnet has a net moment or is an antiferromagnet in 4 of 7, gave moments to 7 of 18 that have no magnetic order, and made weak magnets' moments several times too large. Its competing phases and elements may have used any of our builds. Put on one zero, their energies agreed within 0.13 meV per atom in nine of ten, but about one magnetic run in fifty ended in another state."}, "values": {"magnetic_order": "none", "kind_of_order_is_decided_in_this_method": true, "net_moment_μB_per_formula_unit": 0.0}, "structure": {"cell": {"a": 5.537, "b": 16.631, "c": 7.859}, "sites": [["La", "4k", 0, 0, 0.238], ["La", "8n", 0, 0.3396, 0.2427], ["Cu", "2b", 0.5, 0, 0], ["In", "2c", 0.5, 0, 0.5], ["In", "4i", 0, 0.1678, 0], ["In", "4j", 0, 0.1695, 0.5]], "relaxed_in": "r²SCAN", "starting_structure": "a calculated one from the Alexandria database"}, "ground_state": {"method": "r²SCAN", "program": "dft", "energy_above_hull_meV_per_atom": 58}, "notes_on_the_results": {"notes": ["No lower state came from starting with parallel or opposed spins."]}}